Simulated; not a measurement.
{"formula": "TiPdAuGa", "space_group": "F-43m", "property": "Bader charges", "method": {"name": "r²SCAN, with Bader's analysis of the density", "program": "our DFT code", "known_error": "In our tests on over 100 crystals, our DFT code's and VASP's mean charges of an element differed by 0.01 e in the median, and by about 0.3 e at most, in perchlorates, where our DFT code's match a calculation with all the electrons."}, "notes": ["A Bader charge is not an oxidation state: in a salt it's usually smaller, and in an alloy it also counts how the atoms share the space.", "Our own script averages the atoms' charges, and gives any maximum of the density on a bond between two like atoms of a non-metal or metalloid to those atoms.", "Electrons between the atoms, as in an electride, count as an atom's unless the density has a maximum there.", "The values leave out spin–orbit coupling."], "structure": {"cell": {"a": 6.313}, "sites": [["Ti", "4a", 0, 0, 0], ["Pd", "4c", 0.25, 0.25, 0.25], ["Au", "4d", 0.75, 0.75, 0.75], ["Ga", "4b", 0.5, 0.5, 0.5]], "relaxed_in": "r²SCAN", "starting_structure": "a calculated one from the Alexandria database"}, "values": {"mean_charges_e": {"Ti": 1.53, "Pd": -0.82, "Au": -1.11, "Ga": 0.4}, "mean_basin_volumes_Å3": {"Ti": 9.9, "Pd": 18.5, "Au": 21.1, "Ga": 13.4}}, "ground_state": {"method": "r²SCAN", "program": "our DFT code", "energy_above_hull_meV_per_atom": 100, "magnetic_order": "none"}, "run_times": {"this_property": ["Our DFT code, r²SCAN single point with Bader charges (4 atoms, 15×15×15 k-mesh): 12 s on 4 vCPUs (AMD EPYC)."]}}